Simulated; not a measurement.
{"formula": "MnNiP", "space_group": "P2_1/m", "property": "orbital make-up of the electronic states", "method": {"name": "r²SCAN, with Löwdin's projections of the states", "program": "our DFT code", "known_error": "In our tests on 61 crystals, our DFT code and VASP agreed within 0.05 eV on a centre and 1 point on a share nine times in ten, but another choice of orbitals often changes a share by 10 to 60% of itself, and typically moves a centre by 0.1 eV, or by 0.3 for an early metal's d and 0.7 for a metal's p."}, "notes": ["Our DFT code projects the states on free atoms' orbitals, made orthogonal by Löwdin's method, and our own script averages over energy, so counts and shares are approximate.", "A shell's centre is the mean energy of the middle 80% of its filled states, over all its element's atoms, and its marks are the means around their 10% and 90% points. Its count includes its share of the bonds, so a formally empty shell has one too.", "Energies are from the Fermi level, and states are counted down to −12 eV, or −17 for P 3p. A shell may have gaps between its marks, so its centre is a mean and needn't be a level. Weight in a distant band can pull a mark far out, and the centre too.", "Densities of states are of both spins, and are converged to about 5%, except beside narrow peaks and in dips. Those at the Fermi level are averaged over about 0.1 eV, so beside a steep edge they take in its tail.", "The rest of the states lies in shells that aren't named, such as most elements' outer s, or in no orbital, as between the atoms. Most metals' empty p shells aren't projected on, so their neighbours' counts and shares take in part of that weight.", "The remaining notes are on the crystal's structure and ground state.", "A non-collinear magnetic order, of which none was calculated, may be lower.", "r²SCAN can give a metal moments that are too large, or that the real one lacks, and can choose the wrong order.", "r²SCAN's large moments on Mn made several metals' volumes over 5% too large in our tests."], "values": {"filled_shells": {"Mn 3d": {"electrons_per_atom": 5.6, "centre_eV": -3.08, "lower_mark_eV": -5.4, "upper_mark_eV": -1.0}, "Ni 3d": {"electrons_per_atom": 8.9, "centre_eV": -2.67, "lower_mark_eV": -4.9, "upper_mark_eV": -1.1}, "P 3p": {"electrons_per_atom": 4.0, "centre_eV": -5.4, "lower_mark_eV": -7.6, "upper_mark_eV": -1.6}}, "states_at_the_fermi_level_per_eV_per_atom": 0.38, "mean_states_per_eV_per_atom_in_ranges_from_the_fermi_level": {"−1.5 to 0 eV": 0.67, "−0.3 to 0 eV": 0.41, "0 to 0.3 eV": 0.4, "0 to 1.5 eV": 0.47}, "shares_at_the_fermi_level_percent": {"Mn 3d": 38, "Ni 3d": 32, "P 3p": 19, "the rest": 11}, "states_at_the_fermi_level_per_eV_per_atom_of_its_element": {"Mn 3d": 0.43, "Ni 3d": 0.36, "P 3p": 0.21}}, "structure": {"cell": {"a": 5.879, "b": 3.573, "c": 10.318, "beta": 90.05}, "sites": [["Mn", "2e", 0.0301, 0.25, 0.1163], ["Mn", "2e", 0.1426, 0.25, 0.4193], ["Mn", "2e", 0.5194, 0.25, 0.2143], ["Ni", "2e", 0.1443, 0.25, 0.713], ["Ni", "2e", 0.5153, 0.25, 0.5882], ["Ni", "2e", 0.6476, 0.25, 0.96], ["P", "2e", 0.2659, 0.25, 0.9169], ["P", "2e", 0.7357, 0.25, 0.4125], ["P", "2e", 0.7711, 0.25, 0.7504]], "relaxed_in": "r²SCAN", "starting_structure": "a calculated one from the Alexandria database"}, "ground_state": {"method": "r²SCAN", "program": "our DFT code", "energy_above_hull_meV_per_atom": 0, "magnetic_order": "antiferromagnetic"}, "notes_on_the_results": {"notes": ["Within 1.5 eV of the Fermi level the density of states, per eV and atom and averaged over about 0.1 eV, is highest (0.94) at −1.20 eV. Within 1.5 eV of the Fermi level it is lowest (0.38) at the Fermi level."]}, "run_times": {"this_property": ["Our DFT code, r²SCAN single point with density of states (36 atoms, 160 k-points, 882-point k-mesh for the density of states, spin-polarised): 10 min on 16 vCPUs (Intel Xeon)."]}}